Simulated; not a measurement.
{"property": "XPS core-level shifts at a defect", "host": "bixbyite Y₂O₃", "formula": "Y2O3", "space_group": "Ia-3", "defect": "Ge on a site of Y next to Hf on a site of Y", "symbol": "Ge_Y–Hf_Y(0)", "charge": 0, "series": ["Core-level shifts of Ge in bixbyite Y₂O₃", "Core-level shifts of Hf in bixbyite Y₂O₃", "Core-level shifts of the host's atoms around a guest on a site of Y next to Hf on a site of Y in bixbyite Y₂O₃"], "method": "Every value is calculated by DFT, and not measured, in the plane-wave PAW program VASP 6.6.1. The cell has 160 sites, on a lattice from r²SCAN in our DFT code, with one mean-value k-point, a cutoff of 410 eV, a finer grid for the density than usual and the PAW files Ge_d_GW, Hf_sv_GW, O and Y_sv. The start is the lowest state of this charge in an earlier search of many sites, shapes and spins, in r²SCAN and HSE06. Its relaxation is in the meta-GGA r²SCAN, as a closed shell. That state's bonds, charges and core levels are used to choose at most three atoms, within 5.5 Å of the defect. On that structure, r²SCAN, the screened hybrid HSE06 and the GGA PBEsol give each one's binding energy as the difference of two total energies (ΔSCF), without and with a whole core hole. Its electron leaves the cell, the valence electrons relax, and the atoms and the other core electrons are held. The hole has no spin, and there is no spin–orbit coupling. Such an energy holds a constant of the PAW file, so only its shift is given, from a reference in the same supercell. Our own code aligns each cell with the perfect one by its far atoms' core levels, and takes out the potential of a charged defect's images, as Kumagai and Oba's point charges (Phys. Rev. B 89, 195205) in the crystal's calculated static permittivity. Bader charges are from critic2, with the smooth valence density summed in the whole density's basins, so they can differ from all-electron ones. The warm-ups start from neutral atoms' density, which in a charged cell draws a harmless warning from VASP's mixer (BRMIX).", "definitions": "A positive shift is to a higher binding energy. It's that between two peaks of one sample, with one Fermi level, in the limit of few defects. A defect that moves the Fermi level also moves all the peaks together, which isn't counted. A charged defect's own potential is counted, with no screening by free carriers or by a nearby defect of the other sign. The initial-state part is from the Kohn–Sham core level in the ground state, and the screening part is the rest, which is negative where the electrons screen the hole better than at the reference. The final state is the one that an SCF with a closed shell reached, and there are no satellites, widths or intensities. Few atoms lie beside a dilute defect, so a shift doesn't show that its peak could be seen. A small v is a vacancy.", "lab_check": "This method missed its lab check, whose mark was a mean miss of 25%. On 36 shifts of a host's atom with one or two known bonds changed, r²SCAN's mean miss was 0.63 eV, or 56% of the measured shifts' mean size (59% in HSE06 and 52% in PBEsol). Of the 34 that were measured at 0.3 eV or more, it gave 33 the right sign and 1 almost no shift, but it gave the smaller shift of Si–H in silicon the wrong sign. All are lines of O, C, Si, Ge or As, so no metal's line was checked, and none was measured at a lone defect in a bulk crystal. They are of the same bond at a surface, at an interface or in a film, where its strain, screening and charge differ. Our shift was too large in 13 of the 14 where our defect was charged (mostly O–H), and too small in 15 of the 22 where it was neutral. On 6 shifts between two forms of a guest, mostly in heavily doped or implanted samples, r²SCAN's mean miss was 2.55 eV (89%), with every sign right. Most of that miss is from two shifts in SiO₂ between forms of opposite charge, which it made about 2.5 times too large.", "known_error": "In our tests in r²SCAN, a cell about twice as large moved 35 shifts at 16 charged defects by a mean 0.02 eV (1.5% of their mean size) and at most 0.08, and 12 shifts at 6 neutral ones by a mean 0.04 eV (6%) and at most 0.15, at a deep defect in silicon. A cutoff of 600 eV with harder PAW files for the light elements moved 20 shifts by a mean 0.01 eV (0.7%). Like atoms' core levels in the perfect cells differ by up to 0.04 eV, and mostly by under 0.01, so a shift of under 0.1 eV means little. Searching 61 defects again, with three times the random moves, found a lower state at 7 of their 183 stable charges (4%).", "notes": ["In our tests on a few gas molecules, this PAW file for Hf, with its frozen core, made Hf 4f shifts from the HfO₂ molecule's line about 0.3 eV (19%) larger than all-electron ΔSCF's in PySCF."], "lines": [{"line": "Ge 2p", "atom": "Ge1", "which": "the defect's own Ge", "neighbours_in_r²SCAN": "3 O at 2.00 to 2.05 Å", "Bader_charge_in_r²SCAN_e": 1.28, "against": "the line of Ge_Y(+1) in the same crystal", "shift_eV": {"r²SCAN": -1.58, "HSE06": -1.58, "PBEsol": -1.43}, "agreement_between_methods": "The three methods agree on the sign. They span 0.15 eV, or 10% of their mean size.", "parts_in_r²SCAN_eV": {"initial_state": -1.47, "screening": -0.11}, "alignment_and_images_included_in_r²SCAN_eV": -0.21, "reference_sites_in_r²SCAN": [{"neighbours": "4 O at 1.82 Å", "Bader_charge_e": 2.39}]}, {"line": "Hf 4f", "atom": "Hf2", "which": "the defect's own Hf", "neighbours_in_r²SCAN": "6 O at 2.00 to 2.28 Å", "Bader_charge_in_r²SCAN_e": 2.6, "against": "the line of Hf_Y(+1) in the same crystal", "shift_eV": {"r²SCAN": -0.68, "HSE06": -0.7, "PBEsol": -0.63}, "agreement_between_methods": "The three methods agree on the sign. They span 0.07 eV, or 10% of their mean size.", "parts_in_r²SCAN_eV": {"initial_state": -0.64, "screening": -0.04}, "alignment_and_images_included_in_r²SCAN_eV": -0.26, "reference_sites_in_r²SCAN": [{"neighbours": "6 O at 2.09 to 2.19 Å", "Bader_charge_e": 2.61}]}, {"line": "O 1s", "atom": "O7", "which": "the O whose bonds the defect changes most, or one of several such, which is on or near a site of its own, 2.1 Å from the nearest part of the defect", "neighbours_in_r²SCAN": "1 Hf at 2.09 Å and 2 Y at 2.20 to 2.21 Å", "Bader_charge_in_r²SCAN_e": -1.39, "against": "the line of O in the perfect crystal", "shift_eV": {"r²SCAN": -0.35, "HSE06": -0.36, "PBEsol": -0.31}, "agreement_between_methods": "The three methods agree on the sign. They span 0.05 eV, or 15% of their mean size.", "parts_in_r²SCAN_eV": {"initial_state": -0.23, "screening": -0.12}, "alignment_and_images_included_in_r²SCAN_eV": 0.0, "reference_sites_in_r²SCAN": [{"neighbours": "4 Y at 2.25 to 2.33 Å", "Bader_charge_e": -1.47}]}], "structure_in_r²SCAN": {"shape": "One Ge lies 0.39 Å from a 6-fold site of Y, with 3 O at 2.00 to 2.05 Å. One Hf lies on a 6-fold site of Y, with 6 O at 2.00 to 2.28 Å. Those two atoms are 3.86 Å apart. The site of Y that holds Ge is of kind 1 of 2, which has 6 O at 2.28 Å in the perfect crystal. The site of Y that holds Hf is of kind 2 of 2, which has 6 O at 2.25 to 2.33 Å in the perfect crystal.", "largest_force_eV_per_Å": 0.03, "triplet_above_the_closed_shell_at_this_structure_and_k_point_eV": 3.25, "nearest_and_most_shifted_atoms": {"columns": "atom, x, y and z (Å from the defect's middle), Bader charge (e), and initial-state shift (eV; Ge 2p, Hf 4f, O 1s and Y 3d) from its own site in the perfect crystal, or for one of the defect's own atoms from its reference", "rows": ["Ge1 -1.306 0.100 1.420 +1.28 -1.47", "Hf2 1.306 -0.100 -1.420 +2.60 -0.64", "O3 0.853 1.379 -0.159 -1.37 -0.14", "O4 -2.153 1.445 2.639 -1.43 +0.41", "O5 -2.491 -1.310 2.225 -1.42 +0.48", "O6 -2.379 0.926 -0.119 -1.43 +0.39", "O7 0.263 -1.560 -0.346 -1.39 -0.23", "O8 2.893 -0.990 -0.365 -1.44 +0.18", "O9 2.831 0.863 -2.554 -1.44 +0.20", "O10 0.568 -1.375 -3.022 -1.45 +0.12", "O11 0.034 1.312 -2.675 -1.45 +0.07", "O12 0.527 -1.341 2.972 -1.42 -0.63", "Y13 -3.370 -0.051 3.926 +2.20 +0.05", "Y14 -3.723 2.268 1.241 +2.20 -0.03", "Y15 -0.958 2.524 -1.045 +2.21 +0.28", "Y16 -0.980 -2.696 -1.758 +2.20 +0.00", "Y17 -0.994 -2.713 3.562 +2.19 -0.23", "Y18 2.000 -0.078 3.899 +2.20 -0.23"]}, "references": {"Ge_Y(+1)": "One Ge lies on a 6-fold site of Y, with 4 O at 1.82 Å. The site of Y that holds Ge is of kind 2 of 2, which has 6 O at 2.25 to 2.33 Å in the perfect crystal.", "Hf_Y(+1)": "One Hf lies on a 6-fold site of Y, with 6 O at 2.09 to 2.19 Å. The site of Y that holds Hf is of kind 2 of 2, which has 6 O at 2.25 to 2.33 Å in the perfect crystal."}, "primitive_cell_Å": ["5.3045 5.3045 5.3045", "5.3045 -5.3045 -5.3045", "-5.3045 5.3045 -5.3045"], "supercell_matrix": [[-1, 1, 0], [0, -1, 1], [1, 2, 1]], "nearest_image_Å": 15}, "run_times": ["r²SCAN relaxation in VASP, with core levels and a triplet's single point, 3 runs (160 atoms): 1,341 to 1,714 s each on 16 vCPUs (AMD EPYC, Intel Xeon).", "r²SCAN relaxation of the perfect cell in VASP, with core levels (160 atoms): 748 s on 16 vCPUs (AMD EPYC).", "r²SCAN single point in VASP, and its Bader charges in critic2, 4 runs (160 atoms): 571 to 1,003 s each on 16 vCPUs (AMD EPYC).", "r²SCAN single points without a core hole and with each, in VASP, from a semilocal warm-up, 4 runs (160 atoms): 966 to 2,021 s each on 16 vCPUs (AMD EPYC, Intel Xeon).", "HSE06 single point without a core hole, in VASP, from a semilocal warm-up, 4 runs (160 atoms): 3,079 to 5,679 s each on 16 vCPUs (AMD EPYC, Intel Xeon).", "HSE06 single point with a core hole, in VASP, from a semilocal warm-up, 6 runs (160 atoms): 2,397 to 4,820 s each on 16 vCPUs (AMD EPYC, Intel Xeon).", "PBEsol single points without a core hole and with each, in VASP, from a semilocal warm-up, 4 runs (160 atoms): 345 to 1,372 s each on 16 vCPUs (AMD EPYC).", "PBEsol single point without a core hole, in VASP, from a semilocal warm-up (160 atoms): 372 s on 16 vCPUs (AMD EPYC)."]}